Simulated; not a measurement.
{"formula": "SrAg4Au2", "space_group": "Cmmm", "property": "electric field gradients and quadrupole couplings", "method": {"name": "r²SCAN", "program": "dft", "known_error": "These runs use's own PAW data, which differ from the ground state's."}, "notes": ["The gradients are for atoms at rest. Vzz is the tensor's principal value of largest size. A coupling is the size of eQVzz/h, for the isotope's tabulated quadrupole moment Q (Stone, IAEA, INDC(NDS)-0833, 2021). A site's number counts its element's sites in the structure's order.", "Spin–orbit coupling is left out, which can move the gradients at and beside Au. In our tests it moved some heavy elements' by next to nothing, and Bi's in Bi₂Se₃ by over half."], "caution": "Some of these results are doubtful; see the notes after them.", "values": {"sites": {"Sr": {"Vzz_1e21_V_per_m2": 3.78, "asymmetry": 0.04, "isotope": "87Sr", "quadrupole_coupling_size_MHz": 27.8, "highest_NQR_line_MHz": 4.64}, "Ag1": {"Vzz_1e21_V_per_m2": -2.95, "asymmetry": 0.38}, "Ag2": {"Vzz_1e21_V_per_m2": -2.83, "asymmetry": 0.29}, "Au": {"Vzz_1e21_V_per_m2": -32.1, "asymmetry": 0.0, "Vzz_axis": "along b (towards a neighbouring Au)", "isotope": "197Au", "quadrupole_coupling_size_MHz": 424, "highest_NQR_line_MHz": 212}}}, "structure": {"cell": {"a": 4.156, "b": 17.061, "c": 4.156}, "sites": [["Sr", "2a", 0, 0, 0], ["Ag", "4i", 0, 0.309, 0], ["Ag", "4j", 0, 0.1911, 0.5], ["Au", "4j", 0, 0.4205, 0.5]], "relaxed_in": "r²SCAN", "starting_structure": "a calculated one from the Alexandria database"}, "ground_state": {"method": "r²SCAN", "program": "dft", "energy_above_hull_meV_per_atom": 39, "magnetic_order": "none"}, "notes_on_the_results": {"notes": ["By Löwdin's projections in the DFT code, Au's d orbitals hold 9.74 electrons, and dxy + dx²−y² − (dxz + dyz)/2 − dz² is +0.02, with z along the axis of Vzz. These counts move charge from anions to cations, so they compare only between sites with like neighbours, and to about 0.03 electron. A positive imbalance makes Vzz more positive, but uneven p orbitals, which aren't counted, often outweigh it.", "The gradient at Au is less sure than the known error says. Those of linear gold(I) were 11 to 38% too small, and those of square-planar gold(III) up to 1.9 mm/s off, most of all where the measured one is near zero.", "At Sr, Ag1 and Ag2, a coarser mesh of k-points may change the gradient by up to a quarter, or by 0.04 × 10²¹ V/m² where it is small."]}, "run_times": {"this_property": ["r²SCAN single point with electric field gradients (7 atoms, 2,700 k-points): 70 s on 4 vCPUs (Intel Xeon).", "r²SCAN single point with electric field gradients on a coarser k-mesh as a check (7 atoms, 1,200 k-points): 32 s on 4 vCPUs (Intel Xeon).", "r²SCAN single point (7 atoms, 576 k-points): 36 s on 4 vCPUs (AMD EPYC).", "Together these used 9.2 vCPU-minutes."]}}